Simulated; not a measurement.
{"formula": "C8H9BCuF6N4", "space_group": "P4/nbm", "property": "refractive index and optical absorption", "method": {"name": "r²SCAN+rVV10 by independent particles, moved to HSE06's gap, without excitons, local fields, phonons or spin–orbit coupling", "program": "dft", "known_error": "We have no test on magnets, and in our tests on 54 other crystals with direct gaps over 1.2 eV, it missed the refractive index measured below the gap by 3% on average."}, "notes": ["The onsets share the error of HSE06's gap. In our tests on 44 magnetic insulators of 3d metals, HSE06 missed the measured gap, mostly an edge of absorption, by 0.7 eV on average, and was usually too wide.", "The remaining notes are on the crystal's structure and ground state.", "Without a U, the gap in r²SCAN+rVV10 of a compound with moments on an open d shell can be several times too narrow.", "r²SCAN+rVV10 can choose the wrong magnetic order, or give one to a crystal that really has none."], "caution": "Some of these results are doubtful; see the notes after them.", "values": {"refractive_index_at_long_wavelengths": 1.58, "electronic_permittivity": 2.49, "refractive_index_at_589_nm": 1.6, "birefringence_at_long_wavelengths": 0.007, "birefringence_at_589_nm": 0.004, "abbe_number": 39, "onset_of_direct_absorption_at_1_per_μm_eV": 4.34, "onset_above_band_gap_eV": 0.49, "onset_of_direct_absorption_at_10_per_μm_eV": 4.43, "direct_absorption_at_589_nm_per_μm": 0, "efficiency_of_an_ideal_solar_cell_0.5_μm_thick_by_direct_absorption_percent": 0.0}, "structure": {"origin_choice": 2, "cell": {"a": 9.549, "c": 6.597}, "sites": [["Cu", "2a", 0.25, 0.25, 0], ["B", "2d", 0.75, 0.25, 0.5], ["C", "16n", 0.0087, 0.0938, 0.1512], ["N", "8i", 0.1013, 0.1013, 0], ["H", "2b", 0.25, 0.25, 0.5], ["H", "16n", 0.0167, 0.1698, 0.2723], ["F", "4g", 0.25, 0.25, 0.3298], ["F", "8m", 0.1646, 0.8354, 0.3781]], "relaxed_in": "r²SCAN+rVV10", "starting_structure": "a measured one from the Crystallography Open Database"}, "ground_state": {"method": "r²SCAN+rVV10", "program": "dft", "energy_above_hull_meV_per_atom": 228, "magnetic_order": "antiferromagnetic"}, "notes_on_the_results": {"notes": ["Every transition is moved up by 2.51 eV, which makes the least direct gap 3.97 eV, as in HSE06. The band gap in HSE06 is 3.86 eV, and without phonons nothing is absorbed between the two.", "The transition across r²SCAN+rVV10's least direct gap, at A, is forbidden or nearly so: its Kane energy 2|p|²/m is under 0.01 eV. The first transition at that point whose mean Kane energy is 1 eV or more lies 2.55 eV higher.", "Direct absorption that is under 1 per μm, but can still matter in a thick piece, begins at the least direct gap of 3.97 eV.", "Some polarisation reaches 1 per μm at 4.33 eV, and at 4.58 eV all of them do, a spread of 0.25 eV. By axis, it is first reached at 4.33 eV across c and 4.58 eV along c. In between, the strongest absorption falls back to 1.1 per μm, at 4.57 eV.", "Up to 11 eV, the mean ε₂, smoothed, has 5 peaks, of which the lowest in energy and the most prominent are 0.33 at 4.4 eV, 5.2 at 6.8 eV, 4.2 at 8.1 eV and 1.1 at 8.9 eV.", "The shift exceeds the gap that it corrects, so the strength of the absorption near the edge is uncertain. Where that absorption is strong, the index is uncertain too, even at long wavelengths. In a magnet one shift for all transitions is crude, and those within an ion's own shell, which colour many such crystals, are missing."]}, "run_times": {"this_property": ["HSE06 single point (58 atoms, 16 k-points, spin-polarised): 60 s on 32 vCPUs (AMD EPYC).", "r²SCAN+rVV10 single point with independent-particle optics, 2 runs (58 atoms, 72 k-points, spin-polarised): 1.9 min (1 k-point for the optics, 70 empty bands) and 27 min (143 empty bands) on 16 vCPUs (AMD EPYC).", "Together these used 8.3 vCPU-hours."]}}